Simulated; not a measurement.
{"formula": "Ca2Pt2Al3Sn", "space_group": "Cm", "property": "relaxed structure and formation energy", "method": {"name": "r²SCAN", "program": "dft", "known_error": "On alloys and other crystals with few anions or none in our tests, it missed measured formation enthalpies by 0.05 eV per atom and volumes by 1.5% on average. Its competing phases and elements may have used any of our builds. Put on one zero, their energies agreed within 0.13 meV per atom in nine of ten, but about one magnetic run in fifty ended in another state."}, "notes": ["A learned potential took the relaxation's first steps, and DFT finished it. No distortion of lower symmetry was looked for, except any that an order of spins or orbitals brings, so the crystal may be unstable against one.", "The values with spin–orbit coupling rest on a further run, with no atom moved. All the others leave it out.", "The hull is built from a list of measured and predicted phases of these elements, in the same method. Most of those were relaxed by a learned potential and then loosely by DFT, which in a few left the potential's cell as it was.", "In our tests the cohesive energies of 22 transition metals missed by 0.4 eV per atom on average, and a compound carries its elements' errors in proportion.", "The states at the Fermi level are averaged over about 0.1 eV.", "A label such as Ca1 counts that element's sites, in the structure's order.", "The formation energy is relative to fcc Ca, fcc Pt, fcc Al and grey Sn.", "Our list of phases has no other structure of this formula, so none was compared.", "r²SCAN puts grey tin, the reference for Sn, about 0.1 eV per atom too far below white tin, the metal (against the real difference in Mehl et al., arXiv:2010.07168). So a metal's formation energy can be about 0.1 eV too high for each Sn atom, as our fit to measured intermetallics also finds, with a wide scatter. That changes its energy above the hull only where elemental Sn is a competing phase."], "structure": {"cell": {"a": 10.622, "b": 4.247, "c": 7.251, "beta": 90.31}, "sites": [["Ca", "2a", 0, 0, 0], ["Ca", "2a", 0.1242, 0, 0.4796], ["Pt", "2a", 0.2715, 0, 0.9847], ["Pt", "2a", 0.8404, 0, 0.4724], ["Al", "2a", 0.3941, 0, 0.2875], ["Al", "2a", 0.7199, 0, 0.1731], ["Al", "2a", 0.7239, 0, 0.7876], ["Sn", "2a", 0.425, 0, 0.6852]], "relaxed_in": "r²SCAN", "before_relaxation": {"source": "a calculated one from the Open Quantum Materials Database", "space_group": "Cm", "cell": {"a": 10.546, "b": 4.273, "c": 7.301, "beta": 90.24}, "sites": [["Ca", "2a", 0, 0, 0], ["Ca", "2a", 0.129, 0, 0.4769], ["Pt", "2a", 0.2738, 0, 0.9844], ["Pt", "2a", 0.8435, 0, 0.4694], ["Al", "2a", 0.4017, 0, 0.2856], ["Al", "2a", 0.7164, 0, 0.1725], ["Al", "2a", 0.7242, 0, 0.7853], ["Sn", "2a", 0.4315, 0, 0.6849]]}}, "values": {"formation_energy_eV_per_atom": -0.909, "energy_above_hull_meV_per_atom": 60, "cohesive_energy_eV_per_atom": 4.6, "band_gap_eV": 0.0, "states_at_fermi_level_per_eV_per_atom": 0.36, "unenhanced_sommerfeld_coefficient_mJ_per_K2_per_mol_of_atoms": 0.84, "density_g_per_cm3": 6.8, "volume_Å3_per_atom": 20.45, "magnetic_order": "none", "formation_energy_with_spin_orbit_eV_per_atom": -0.9, "band_gap_with_spin_orbit_eV": 0.0, "states_at_fermi_level_with_spin_orbit_per_eV_per_atom": 0.36, "dimensions_of_bonding": 3, "is_polar": true, "nearest_neighbours_Å": {"Pt–Al": 2.51, "Pt–Sn": 2.72, "Ca–Pt": 2.89}, "neighbours": {"Ca1": "3 Pt (1 at 2.89 and 2 at 3.23 Å), 8 Al at 3.19 to 3.55 Å, 2 Sn at 3.21 Å and 1 Ca at 3.71 Å", "Ca2": "3 Pt (1 at 3.02 and 2 at 3.13 Å), 7 Al at 3.19 to 3.52 Å, 3 Sn (2 at 3.35 and 1 at 3.52 Å) and 1 Ca at 3.71 Å", "Pt1": "5 Al (1 at 2.55, 2 at 2.59 and 2 at 2.61 Å), 1 Sn at 2.72 Å and 3 Ca (1 at 2.89 and 2 at 3.23 Å)", "Pt2": "4 Al (1 at 2.51, 2 at 2.58 and 1 at 2.60 Å), 2 Sn at 2.77 Å and 3 Ca (1 at 3.02 and 2 at 3.13 Å)", "Al1": "3 Pt (1 at 2.55 and 2 at 2.58 Å), 1 Sn at 2.90 Å, 2 Al at 2.93 Å and 5 Ca (3 at 3.19 and 2 at 3.52 Å)", "Al2": "3 Pt (1 at 2.51 and 2 at 2.59 Å), 3 Al (1 at 2.80 and 2 at 2.93 Å) and 5 Ca (3 at 3.24 and 2 at 3.39 Å)", "Al3": "3 Pt (1 at 2.60 and 2 at 2.61 Å), 1 Al at 2.80 Å, 3 Sn (2 at 3.11 and 1 at 3.26 Å) and 5 Ca (2 at 3.26, 1 at 3.30 and 2 at 3.55 Å)", "Sn": "3 Pt (1 at 2.72 and 2 at 2.77 Å), 4 Al (1 at 2.90, 2 at 3.11 and 1 at 3.26 Å) and 5 Ca (2 at 3.21, 2 at 3.35 and 1 at 3.52 Å)"}, "lowest_mixture_of_other_formulas": [{"formula": "CaPt3Al5", "space_group": "Pnma", "share_of_atoms": 0.562, "formation_energy_eV_per_atom": -1.036, "structure_is_by_analogy": true}, {"formula": "CaSn", "space_group": "Cmcm", "share_of_atoms": 0.188, "formation_energy_eV_per_atom": -0.75, "structure_is_from": "the Materials Project"}, {"formula": "CaPt2Al2", "space_group": "I4/mmm", "share_of_atoms": 0.156, "formation_energy_eV_per_atom": -1.108, "structure_is_from": "OQMD"}, {"formula": "Ca2Sn", "space_group": "Pnma", "share_of_atoms": 0.094, "formation_energy_eV_per_atom": -0.766, "structure_is_from": "the Materials Project"}], "energy_above_that_mixture_meV_per_atom": 60}, "notes_on_the_results": {"notes": ["No moments survive from a start with parallel spins."]}, "run_times": {"relaxation_and_ground_state": ["The learned potential PET-MAD, first guess at the structure, which DFT may not use (8 atoms): 14 s on 4 vCPUs (AMD EPYC).", "r²SCAN single point, 3 runs (8 atoms): from 15 s (225 k-points, light settings) to 20 s (225 k-points, spin-polarised, light settings) on 4 vCPUs (AMD EPYC), summing to 53 s.", "r²SCAN single point (8 atoms, 540 k-points): 13 s on 16 vCPUs (AMD EPYC).", "r²SCAN relaxation (8 atoms, 240 k-points, 5 steps): 13 s on 16 vCPUs (AMD EPYC).", "r²SCAN single point with band energies (8 atoms, 288 k-points, bands at 377 k-points): 16 s on 16 vCPUs (AMD EPYC).", "r²SCAN single point with density of states (8 atoms, 108 k-points, 864-point k-mesh for the density of states): 9 s on 16 vCPUs (AMD EPYC).", "r²SCAN+SOC single point with density of states (8 atoms, 108 k-points, 864-point k-mesh for the density of states): 36 s on 16 vCPUs (AMD EPYC).", "Together these used 28 vCPU-minutes."]}}